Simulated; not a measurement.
{"formula": "LaScTe2", "space_group": "R-3m", "property": "optical response and colour of a metal", "method": {"name": "r²SCAN+rVV10", "program": "dft", "known_error": "In our tests on 21 metals, its reflectance near 633 nm missed the measured one by 4 percentage points in the median, but by 19 to 28 in copper, TiN and AuAl₂, and in an earlier test by 38 in VN."}, "notes": ["The spectrum is that of independent particles, without local fields or spin–orbit coupling. The free electrons' damping isn't calculated, but taken as 0.1 eV. The transitions between bands are smeared by 0.1 eV, and their lifetimes, which would smooth peaks and dips, are left out.", "A reflectance is a flat surface's at normal incidence, and the colour is that of its mirror reflection in daylight. They and ε are means over polarisations. The film is free-standing and has that mean ε, and the sunlight is AM1.5G. The sphere is far smaller than the wavelength, and a value for a range is a mean over photon energy. The dip is the lowest clear local minimum from 390 to 750 nm, and its place is only rough.", "r²SCAN+rVV10 misplaces the f levels of La, so the transitions from or to them are unreliable.", "The lowest plasmon is taken as the first energy at which ε₁ rises through zero with an ε₂ under 2, or under 5 if that zero is sharp. The strongest peak of energy loss can lie far higher. Over 8 eV ε₁ often grazes zero, so the plasmon can be many eV wide, and another zero could have counted. Its energy hasn't been tested against measurement."], "values": {"unscreened_plasma_energy_of_free_electrons_eV": 4.55, "least_unscreened_plasma_energy_over_polarisations_eV": 4.43, "polarisation_of_plasmon_and_onset": "none, as they are those of the mean ε", "lowest_plasmon_eV": 14.98, "interband_onset_eV": null, "reflectance_percent": {"450 nm": 20, "550 nm": 13, "633 nm": 24, "650 nm": 27}, "permittivity_at_633_nm": {"ε1": 0.03, "ε2": 3.2}, "dip_in_reflectance": {"wavelength_nm": 530, "reflectance_percent": 12}, "interband_ε2": {"0.5 eV": 25, "0.75 eV": 6.9, "1 eV": 4.5, "1.25 eV": 3.7, "1.5 eV": 3.3, "2 eV": 2.8, "3 eV": 3.9, "5 eV": 8.5}, "colour_CIELAB": {"L*": 46, "a*": 19, "b*": -8, "C*": 20}, "sunlight_absorbed_by_an_opaque_piece_percent": 51, "daylight_through_a_10_nm_film_percent": 76, "width_of_hyperbolic_range_eV": 0.0, "absorption_of_a_small_sphere_in_water_um2_per_um3": {"400 to 700 nm": 17, "700 to 1350 nm": 22}, "mean_interband_ε2_from_800_to_2500_nm": 6.4}, "structure": {"cell": {"a": 4.305, "c": 21.82}, "sites": [["La", "3a", 0, 0, 0], ["Sc", "3b", 0, 0, 0.5], ["Te", "6c", 0, 0, 0.2395]], "relaxed_in": "r²SCAN+rVV10", "starting_structure": "a calculated one from the Alexandria database"}, "ground_state": {"method": "r²SCAN+rVV10", "program": "dft", "energy_above_hull_meV_per_atom": 50, "magnetic_order": "none"}, "notes_on_the_results": {"notes": ["The free electrons' plasma energy is 4.55 eV (4.4 across c and 4.8 along c). The mean ε₁ first rises through zero at 1.95 eV, but with an ε₂ of 3.2 that is too damped to count as a plasmon. With such a loss a zero counts only if its width is under a fifth of its energy, and this one's width is 0.97 eV. The lowest zero that is sharp, or has little loss, is the plasmon at 14.98 eV.", "Up to 8 eV, the mean ε₂ of the transitions between bands has local peaks of 10 at 4.6 eV and 9.1 at 6.8 eV. It is already over 1 at 0.3 eV, the lowest energy that is looked at, so no onset is given. A clear window, in which it stays under 1 just above the plasmon, is looked for only where the plasmon lies under 5 eV.", "At 633 nm, depending on the polarisation, it reflects 26% across c and 21% along c, a contrast of 5 points.", "Between 0.5 and 5 eV, a small sphere of it in water absorbs with its most prominent peak at 1.64 eV, where its cross-section for each volume is 50 μm² per μm³ and ε is −3.0 + 2.6i. The sphere's plasmon needs ε₁ near −3.5 and a small ε₂.", "From 5.58 eV to 5.70 eV, ε₁ is negative for one polarisation and positive for another, and that is the widest of several such stretches. But to count as hyperbolic it has to be larger in size than ε₂ in both, and no such range is 0.05 eV wide. Within that stretch it comes nearest at 5.64 eV, where ε is −0.13 + 7.1i across c and 2.2 + 8.1i along c."]}, "run_times": {"this_property": ["r²SCAN+rVV10 single point with independent-particle optics (4 atoms, 500 k-points, 79 bands, k·p interpolation between the k-points): 53 s on 4 vCPUs (Intel Xeon)."]}}